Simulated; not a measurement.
{"formula": "BaY2O4", "space_group": "Cmcm", "property": "refractive index and optical absorption", "method": {"name": "r²SCAN by independent particles, moved to HSE06's gap, without excitons, local fields, phonons or spin–orbit coupling", "program": "dft", "known_error": "In our tests on 54 crystals with direct gaps over 1.2 eV, it missed the refractive index measured below the gap by 3% on average, while Abbe numbers were about a quarter too high, and absorption near the edge was often only half the measured."}, "notes": ["Coordinates of k are in the reciprocal axes of the conventional cell.", "The remaining notes are on the crystal's structure and ground state.", "The gap in r²SCAN is typically 20 to 30% too narrow, by our tests."], "caution": "The crystal's structure or ground state is in some doubt; see the notes after the results.", "structure": {"cell": {"a": 3.429, "b": 11.31, "c": 11.411}, "sites": [["Ba", "4c", 0, 0.1124, 0.25], ["Y", "8f", 0, 0.3656, 0.0708], ["O", "4a", 0, 0, 0], ["O", "4c", 0, 0.44, 0.25], ["O", "8f", 0, 0.261, 0.6022]], "relaxed_in": "r²SCAN", "starting_structure": "a calculated one from the Alexandria database"}, "values": {"refractive_index_at_long_wavelengths": 1.94, "electronic_permittivity": 3.76, "refractive_index_at_589_nm": 1.97, "refractive_index_at_589_nm_by_polarisation": {"along a": 1.99, "along b": 1.98, "along c": 1.94}, "birefringence_at_long_wavelengths": 0.045, "birefringence_at_589_nm": 0.05, "abbe_number": 41, "onset_of_direct_absorption_at_1_per_μm_eV": 4.99, "onset_above_band_gap_eV": 0.58, "onset_of_direct_absorption_at_10_per_μm_eV": 6.02, "direct_absorption_at_589_nm_per_μm": 0, "efficiency_of_an_ideal_solar_cell_0.5_μm_thick_by_direct_absorption_percent": 0.0}, "ground_state": {"method": "r²SCAN", "program": "dft", "energy_above_hull_meV_per_atom": 44, "magnetic_order": "none"}, "notes_on_the_results": {"notes": ["Every transition is moved up by 0.98 eV, which makes the least direct gap 4.44 eV, as in HSE06. The band gap in HSE06 is 4.41 eV, and without phonons nothing is absorbed between the two.", "The transition across r²SCAN's least direct gap, at the zone-boundary point k = (0, 1, 0), is forbidden or nearly so: its Kane energy 2|p|²/m is under 0.01 eV. The first transition at that point whose mean Kane energy is 1 eV or more lies 1.66 eV higher.", "Direct absorption that is under 1 per μm, but can still matter in a thick piece, begins at the least direct gap of 4.44 eV.", "Some polarisation reaches 1 per μm at 4.69 eV, and at 5.37 eV all of them do, a spread of 0.68 eV. By axis, it is first reached at 4.69 eV along a, 4.98 eV along b and 5.37 eV along c.", "Up to 11 eV, the mean ε₂, smoothed, has a peak of 5.6 at 9.5 eV.", "The onsets share the error of HSE06's gap. In our tests on crystals other than halides to which it gave 4 to 6 eV, HSE06 missed 14 measured band gaps by 0.4 eV on average, nearly always too narrow, and 28 edges of absorption by as much, either way.", "The remaining notes are on the crystal's structure and ground state.", "The crystal lies 44 meV per atom above another structure of this formula, one from the Materials Project in space group Pnma."]}, "run_times": {"this_property": ["HSE06 single point with band energies (14 atoms, 24 k-points, bands at 4 k-points): 17 s on 16 vCPUs (AMD EPYC).", "r²SCAN single point with independent-particle optics, 2 runs (14 atoms, 80 k-points): 17 s (1 k-point for the optics, 54 empty bands) and 5.4 min (76 empty bands) on 4 vCPUs (AMD EPYC).", "Together these used 27 vCPU-minutes."]}}